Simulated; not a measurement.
{"material": "Cmcm YGe(001) on Fm-3m TiC(100)", "family": "joints between two conductors", "design": {"substrate": "TiC", "film": "YGe", "fit": 1}, "method": "One abrupt interface between two stoichiometric slabs in vacuum, at 0 K, with the film strained to the substrate. Indices are on the axes of each space group's standard setting. Each crystal was relaxed beforehand in r²SCAN+rVV10 in VASP. The learned potential PET-MAD ranked its faces and endings, and with D3 chose the arrangement, and but for magnetic metals and some other magnets set the film's thinning and inner displacements and each slab's far face, which DFT holds as they are. r²SCAN+rVV10 in our DFT code (PAW, 480 eV, dipole correction) relaxed up to 6 Å on each side of the interface, and the same atoms of each slab alone, for up to three pairs of endings. The values are those of the pair with the highest work of separation less the cost of its two cuts, which is the potential's less what the bare slabs gain in DFT.", "check_against_measurements": {"summary": "The works were compared with published values for 30 pairs. The 6 pairs of solid elements, whose values rest on estimated surface energies, were 0.27 J/m² off (root mean square), but the 24 of a metal on a carbide, nitride or boride, mostly measured as liquid drops and then raised by 28% (the median by which the solid metals' calculated surface energies exceed their liquids' measured surface tensions), were 1.3 J/m² too high on average, and their differences hardly beat predicting none (1.15 against 1.26 J/m²). The work functions of 41 faces, nearly all of elements, were 0.31 eV off, and 0.11 eV too low on average. Works between other compounds, and the distance, are unchecked. About a fifth of the library was added after this comparison: most of its magnets, ordered alloys and semimetals, every crystal of over 24 atoms, and those with Pr, Nd or a noble gas.", "properties": {"work of separation": {"bar": "missed, with an error in a change of 1.18 J/m², against a bar of 0.45 and 1.44 for predicting no change", "least_change_taken_as_resolved": "1.45 J/m²"}, "contact potential": {"bar": "missed, with an error in a change of 0.41 eV, against a bar of 0.30 and 0.82 for predicting no change", "least_change_taken_as_resolved": "0.45 eV"}}}, "warnings": ["Nothing tests how far the two crystals would react in time, or whether this interface could be grown. Other faces, endings or oxygen contents can give very different values."], "caution": "Some of these results are doubtful; see the notes after them.", "substrate": {"formula": "TiC", "space_group": "Fm-3m", "lattice_lengths_A": [4.326, 4.326, 4.326], "face": "(100)", "cells_in_the_ending": 1, "outer_planes_before_relaxing": "TiC, TiC at 2.2 Å", "on_the_relaxed_bare_face": "each element's outermost atom lies at a depth of 0.0 Å for C and 0.1 Å for Ti", "bare_work_function_eV": 4.65}, "film": {"formula": "YGe", "space_group": "Cmcm", "lattice_lengths_A": [4.276, 10.685, 3.942], "face": "(001)", "cells_in_the_ending": 1, "outer_planes_before_relaxing": "YGe, YGe at 2.0 Å", "on_the_relaxed_bare_face": "each element's outermost atom lies at a depth of 0.0 Å for Ge and 0.1 Å for Y", "note": "The lattice lengths are the unstrained crystal's, and the bare levels the strained film's.", "bare_work_function_eV": 3.3}, "fit": "4 cells of YGe(001) on 10 of TiC(100), with [100] along [001], in 93.6 Å² and 168 atoms; the film is strained by +1.2% and +1.2% in the plane and −0.6% along its normal", "values": {"work_of_separation_J_per_m2": 1.9, "shortest_distance_across_A": 1.94, "contact_potential_eV": -1.35}, "standard_errors": {}, "definitions": {"work_of_separation_J_per_m2": "The energy to part the interface into two relaxed slabs, with the film still strained.", "shortest_distance_across_A": "The shortest distance between an atom of the substrate and one of the film.", "contact_potential_eV": "The film's work function less the substrate's, on the bare faces that join."}, "search": ["the learned potential PET-MAD, with D3's dispersion, relaxed 32 placings, and has a work of separation of 2.20 J/m² for this one", "TiC ends, before relaxing and in one cell of its face, in TiC, TiC at 2.2 Å", "YGe ends, before relaxing and in one cell of its face, in YGe, YGe at 2.0 Å"], "other_endings": [], "bonding": "shortest distance across 1.94 Å (Ge–C, the film's atom first); contacts within 1.17 times their covalent radii and 0.7 Å of both atoms' shortest: Ge–C 4.3 per nm² at 1.94–2.05 Å, Y–C 4.3 per nm² at 2.33–2.48 Å, Y–Ti 1.1 per nm² at 2.97 Å", "structure": {"cell_A": [[3.059, 3.059, 0.0], [-15.295, 15.295, 0.0], [0.0, 0.0, 38.4]], "symbols": "Ti C Ti C Ti C Ti C Ti C Ti C Ti C Ti C Ti C Ti C Ti C Ti C Ti C Ti C Ti C Ti C Ti C Ti C Ti C Ti C Ti C Ti C Ti C Ti C Ti C Ti C Ti C Ti C Ti C Ti C Ti C Ti C Ti C Ti C Ti C Ti C Ti C Ti C Ti C Ti C Ti C Ti C Ti C Ti C Ti C Ti C Ti C Ti C Ti C Ti C Ti C Ti C Ti C Ti C Ti C Ti C Ti C Ti C Ti C Ti C Y Ge Y Ge Y Ge Y Ge Y Ge Y Ge Y Ge Y Ge Y Ge Y Ge Y Ge Y Ge Y Ge Y Ge Y Ge Y Ge Y Ge Y Ge Y Ge Y Ge Y Ge Y Ge Y Ge Y Ge", "substrate_atoms": 120, "positions_from_the_learned_potential_A": [[-10.71, 13.77, 7.61], [-9.18, 15.29, 7.51], [-12.24, 12.24, 9.7], [-10.71, 13.76, 9.68], [-10.71, 13.77, 11.84], [-9.18, 15.29, 11.84], [-12.24, 12.24, 13.99], [-10.71, 13.77, 14.01], [-10.71, 13.77, 16.12], [-9.18, 15.3, 16.15], [-12.25, 12.25, 18.16], [-10.69, 13.75, 18.4], [-10.71, 16.82, 7.61], [-12.24, 15.29, 7.51], [-12.24, 15.3, 9.7], [-10.71, 16.82, 9.68], [-13.77, 13.77, 11.84], [-12.24, 15.29, 11.84], [-12.24, 15.3, 14.01], [-10.71, 16.82, 14.02], [-13.77, 13.77, 16.17], [-12.23, 15.29, 16.21], [-12.22, 15.28, 18.33], [-10.7, 16.81, 18.35], [-7.65, 10.71, 7.61], [-6.12, 12.24, 7.51], [-9.18, 9.18, 9.7], [-7.65, 10.71, 9.68], [-7.65, 10.71, 11.84], [-6.12, 12.23, 11.84], [-9.18, 9.18, 14.01], [-7.65, 10.71, 14.02], [-7.66, 10.72, 16.17], [-6.13, 12.24, 16.21], [-9.21, 9.21, 18.29], [-7.65, 10.72, 18.34], [-7.65, 13.77, 7.61], [-9.18, 12.24, 7.51], [-9.18, 12.24, 9.7], [-7.65, 13.76, 9.68], [-10.71, 10.71, 11.84], [-9.18, 12.23, 11.84], [-9.17, 12.24, 14.0], [-7.65, 13.76, 14.01], [-10.71, 10.71, 16.14], [-9.18, 12.24, 16.18], [-9.2, 12.26, 18.22], [-10.73, 10.73, 18.4], [-4.59, 7.65, 7.61], [-3.06, 9.18, 7.51], [-6.12, 6.12, 9.7], [-4.59, 7.65, 9.68], [-4.59, 7.65, 11.84], [-3.06, 9.18, 11.84], [-6.12, 6.12, 13.99], [-4.59, 7.65, 14.0], [-4.58, 7.64, 16.13], [-3.05, 9.17, 16.16], [-6.08, 6.09, 18.2], [-4.57, 7.63, 18.23], [-4.59, 10.71, 7.61], [-6.12, 9.18, 7.51], [-6.12, 9.18, 9.7], [-4.59, 10.71, 9.68], [-7.65, 7.65, 11.84], [-6.12, 9.18, 11.84], [-6.12, 9.18, 14.0], [-4.59, 10.71, 14.0], [-7.65, 7.66, 16.14], [-6.12, 9.18, 16.17], [-6.11, 9.18, 18.2], [-7.63, 7.64, 18.34], [-1.53, 4.59, 7.61], [-0.0, 6.12, 7.51], [-3.06, 3.06, 9.7], [-1.53, 4.59, 9.68], [-1.53, 4.59, 11.84], [-0.0, 6.12, 11.84], [-3.05, 3.05, 13.98], [-1.53, 4.58, 14.0], [-1.53, 4.58, 16.1], [0.0, 6.11, 16.14], [-0.0, 6.12, 18.17], [-1.54, 4.59, 18.32], [-1.53, 7.65, 7.61], [-3.06, 6.12, 7.51], [-3.06, 6.12, 9.7], [-1.53, 7.65, 9.68], [-4.59, 4.59, 11.84], [-3.06, 6.12, 11.84], [-3.06, 6.12, 13.98], [-1.53, 7.65, 13.99], [-1.52, 7.64, 16.11], [-3.05, 6.11, 16.15], [-3.02, 6.08, 18.18], [-1.51, 7.62, 18.41], [1.53, 1.53, 7.61], [3.06, 3.06, 7.51], [-0.0, 0.0, 9.7], [1.53, 1.53, 9.68], [1.53, 1.53, 11.84], [-12.24, 18.35, 11.84], [-15.29, 15.29, 14.0], [-13.76, 16.82, 14.02], [-13.76, 16.82, 16.18], [-12.23, 18.34, 16.2], [3.06, 3.06, 18.26], [1.52, 1.53, 18.42], [1.53, 4.59, 7.61], [-0.0, 3.06, 7.51], [-0.0, 3.06, 9.7], [1.53, 4.59, 9.68], [-1.53, 1.53, 11.84], [-0.0, 3.06, 11.84], [0.01, 3.05, 14.0], [1.53, 4.58, 14.0], [1.54, 4.58, 16.14], [0.0, 3.05, 16.17], [-0.03, 3.09, 18.24], [1.52, 4.6, 18.23], [1.03, 5.03, 30.82], [-11.92, 17.97, 30.89], [1.27, 1.73, 28.9], [-0.85, 3.85, 28.87], [1.08, 4.98, 26.88], [-12.1, 18.16, 26.87], [1.27, 1.73, 24.83], [-0.91, 3.91, 24.85], [1.02, 5.05, 22.88], [-12.07, 18.14, 22.93], [1.41, 1.63, 20.83], [1.46, 4.64, 20.17], [-6.61, 12.67, 30.82], [-4.27, 10.33, 30.89], [-6.38, 9.38, 28.9], [-8.5, 11.5, 28.87], [-6.57, 12.63, 26.88], [-4.45, 10.51, 26.87], [-6.44, 9.44, 25.07], [-8.52, 11.51, 24.86], [-6.46, 12.5, 22.93], [-4.39, 10.44, 23.33], [-7.53, 7.56, 20.64], [-7.68, 10.74, 20.37], [-4.32, 7.32, 30.82], [-1.98, 4.97, 30.89], [-1.02, 7.08, 28.9], [-3.15, 9.21, 28.87], [-4.28, 7.28, 26.88], [-2.16, 5.16, 26.87], [-1.06, 7.13, 24.85], [-3.14, 9.2, 25.04], [-4.4, 7.41, 23.02], [-2.19, 5.2, 22.82], [-1.3, 7.39, 20.83], [-4.47, 7.54, 20.21], [-11.97, 14.97, 30.82], [-9.62, 12.62, 30.89], [-8.67, 14.73, 28.9], [-10.79, 16.86, 28.87], [-11.92, 14.93, 26.88], [-9.81, 12.81, 26.87], [-8.67, 14.72, 24.8], [-10.77, 16.83, 24.77], [-11.85, 14.84, 22.65], [-9.71, 12.7, 22.8], [-8.22, 14.27, 20.74], [-10.68, 16.77, 20.4]], "relaxed_positions_A": [[-10.71, 13.77, 7.61], [-9.18, 15.29, 7.51], [-12.24, 12.24, 9.7], [-10.71, 13.76, 9.68], [-10.71, 13.77, 11.84], [-9.18, 15.29, 11.84], [-12.24, 12.24, 13.98], [-10.71, 13.77, 14.01], [-10.71, 13.77, 16.11], [-9.18, 15.3, 16.16], [-12.24, 12.24, 18.18], [-10.69, 13.75, 18.41], [-10.71, 16.82, 7.61], [-12.24, 15.29, 7.51], [-12.24, 15.3, 9.7], [-10.71, 16.82, 9.68], [-13.77, 13.77, 11.84], [-12.24, 15.29, 11.84], [-12.24, 15.3, 14.0], [-10.71, 16.83, 14.01], [-13.77, 13.77, 16.16], [-12.24, 15.29, 16.21], [-12.22, 15.28, 18.32], [-10.69, 16.8, 18.34], [-7.65, 10.71, 7.61], [-6.12, 12.24, 7.51], [-9.18, 9.18, 9.7], [-7.65, 10.71, 9.68], [-7.65, 10.71, 11.84], [-6.12, 12.23, 11.84], [-9.18, 9.18, 14.0], [-7.65, 10.71, 14.01], [-7.66, 10.72, 16.16], [-6.13, 12.24, 16.2], [-9.21, 9.21, 18.27], [-7.66, 10.71, 18.33], [-7.65, 13.77, 7.61], [-9.18, 12.24, 7.51], [-9.18, 12.24, 9.7], [-7.65, 13.76, 9.68], [-10.71, 10.71, 11.84], [-9.18, 12.23, 11.84], [-9.18, 12.24, 13.99], [-7.65, 13.77, 14.01], [-10.71, 10.71, 16.13], [-9.18, 12.24, 16.18], [-9.2, 12.26, 18.24], [-10.73, 10.73, 18.4], [-4.59, 7.65, 7.61], [-3.06, 9.18, 7.51], [-6.12, 6.12, 9.7], [-4.59, 7.65, 9.68], [-4.59, 7.65, 11.84], [-3.06, 9.18, 11.84], [-6.12, 6.12, 13.99], [-4.59, 7.65, 14.0], [-4.58, 7.64, 16.14], [-3.05, 9.17, 16.17], [-6.09, 6.09, 18.23], [-4.57, 7.63, 18.25], [-4.59, 10.71, 7.61], [-6.12, 9.18, 7.51], [-6.12, 9.18, 9.7], [-4.59, 10.71, 9.68], [-7.65, 7.65, 11.84], [-6.12, 9.18, 11.84], [-6.12, 9.18, 13.99], [-4.59, 10.71, 14.01], [-7.65, 7.65, 16.13], [-6.12, 9.18, 16.18], [-6.12, 9.17, 18.21], [-7.64, 7.64, 18.35], [-1.53, 4.59, 7.61], [-0.0, 6.12, 7.51], [-3.06, 3.06, 9.7], [-1.53, 4.59, 9.68], [-1.53, 4.59, 11.84], [-0.0, 6.12, 11.84], [-3.05, 3.05, 13.98], [-1.53, 4.58, 14.0], [-1.53, 4.58, 16.1], [-0.0, 6.12, 16.15], [-0.0, 6.12, 18.2], [-1.54, 4.6, 18.33], [-1.53, 7.65, 7.61], [-3.06, 6.12, 7.51], [-3.06, 6.12, 9.7], [-1.53, 7.65, 9.68], [-4.59, 4.59, 11.84], [-3.06, 6.12, 11.84], [-3.06, 6.12, 13.98], [-1.53, 7.65, 14.01], [-1.52, 7.64, 16.1], [-3.05, 6.11, 16.17], [-3.02, 6.08, 18.22], [-1.5, 7.62, 18.44], [1.53, 1.53, 7.61], [3.06, 3.06, 7.51], [-0.0, 0.0, 9.7], [1.53, 1.53, 9.68], [1.53, 1.53, 11.84], [-12.24, 18.35, 11.84], [-15.29, 15.29, 14.0], [-13.76, 16.82, 14.02], [-13.76, 16.82, 16.16], [-12.23, 18.35, 16.2], [3.06, 3.05, 18.28], [1.53, 1.53, 18.43], [1.53, 4.59, 7.61], [-0.0, 3.06, 7.51], [-0.0, 3.06, 9.7], [1.53, 4.59, 9.68], [-1.53, 1.53, 11.84], [-0.0, 3.06, 11.84], [0.01, 3.05, 14.0], [1.53, 4.58, 13.99], [1.54, 4.58, 16.14], [0.0, 3.05, 16.17], [-0.02, 3.08, 18.24], [1.51, 4.6, 18.25], [0.98, 5.1, 30.88], [-11.97, 18.05, 30.95], [1.21, 1.8, 28.97], [-0.91, 3.93, 28.93], [1.02, 5.06, 26.94], [-12.16, 18.24, 26.94], [1.25, 1.77, 24.91], [-0.91, 3.93, 24.88], [1.01, 5.07, 22.91], [-12.07, 18.16, 22.99], [1.42, 1.62, 20.87], [1.46, 4.65, 20.18], [-6.67, 12.75, 30.88], [-4.33, 10.4, 30.95], [-6.43, 9.45, 28.97], [-8.56, 11.58, 28.93], [-6.63, 12.71, 26.94], [-4.51, 10.59, 26.94], [-6.45, 9.47, 25.09], [-8.52, 11.53, 24.9], [-6.47, 12.54, 23.0], [-4.35, 10.43, 23.33], [-7.59, 7.59, 20.68], [-7.75, 10.81, 20.37], [-4.37, 7.4, 30.88], [-2.03, 5.05, 30.95], [-1.08, 7.16, 28.97], [-3.2, 9.28, 28.93], [-4.33, 7.35, 26.94], [-2.22, 5.24, 26.94], [-1.07, 7.15, 24.91], [-3.15, 9.23, 25.08], [-4.41, 7.43, 23.07], [-2.16, 5.18, 22.84], [-1.29, 7.39, 20.9], [-4.52, 7.57, 20.22], [-12.02, 15.04, 30.88], [-9.68, 12.69, 30.95], [-8.73, 14.8, 28.97], [-10.85, 16.93, 28.93], [-11.98, 15.0, 26.94], [-9.86, 12.88, 26.94], [-8.69, 14.76, 24.87], [-10.79, 16.87, 24.8], [-11.86, 14.88, 22.71], [-9.71, 12.73, 22.88], [-8.18, 14.26, 20.77], [-10.62, 16.72, 20.38]], "largest_force_eV_per_A": 0.038}, "notes_on_the_results": {"warnings": ["The joined cell has rearranged, moving an atom of Ge in YGe by 2.6 Å, and another search could end elsewhere."]}, "run_times": ["structure search with the learned potential PET-MAD and D3 (168 atoms): 230 s on 16 vCPUs (AMD EPYC).", "r²SCAN+rVV10 relaxation of a slab in our DFT code, 3 runs (48 to 168 atoms): 100 to 574 s each on 16 vCPUs (AMD EPYC).", "r²SCAN+rVV10 single point of a slab in our DFT code (168 atoms): 218 s on 60 vCPUs (Intel Xeon).", "r²SCAN+rVV10 single point of a slab in our DFT code, 2 runs (48 to 120 atoms): 38 to 111 s each on 16 vCPUs (AMD EPYC)."]}